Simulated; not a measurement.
{"formula": "Ba2Mn2Sb2O", "space_group": "P6_3/mmc", "property": "electronic permittivity and Born charges", "method": {"name": "HSE06 perturbation theory, with the ions held, on the structure from r²SCAN+rVV10, in its magnetic order and averaged over that order's domains", "program": "dft", "known_error": "In our tests of HSE06 on 15 magnetic insulators, beside four in which it gave no value or didn't finish, the electronic permittivity was typically 6% from the measured one, and no crystal's mean error was much over 10%, except in two compounds of Eu, whose values were 20 and 51% too high."}, "notes": ["The structure's stability wasn't tested in HSE06.", "The values leave out spin–orbit coupling.", "The remaining notes are on the crystal's structure and ground state.", "A non-collinear magnetic order, of which none was calculated, may be lower.", "Without a U, the gap in r²SCAN+rVV10 of a compound with moments on an open d shell can be several times too narrow.", "r²SCAN+rVV10 can choose the wrong magnetic order, or give one to a crystal that really has none."], "caution": "Some of these results are doubtful; see the notes after them.", "structure": {"cell": {"a": 4.703, "c": 19.81}, "sites": [["Ba", "2a", 0, 0, 0], ["Ba", "2b", 0, 0, 0.25], ["Mn", "4f", "1/3", "2/3", 0.1506], ["Sb", "4f", "1/3", "2/3", 0.6147], ["O", "2c", "1/3", "2/3", 0.25]], "relaxed_in": "r²SCAN+rVV10", "starting_structure": "a measured one from the Crystallography Open Database"}, "values": {"electronic_permittivity": null, "refractive_index": null, "principal_refractive_indices": null, "birefringence": null, "reflectance_below_the_gap": null, "electronic_polarisability_Å3_per_formula_unit": null, "electronic_permittivity_tensor": null, "born_charges_e": null}, "ground_state": {"method": "r²SCAN+rVV10", "program": "dft", "energy_above_hull_meV_per_atom": 0, "magnetic_order": "antiferromagnetic"}, "notes_on_the_results": {"notes": ["The numbers that follow are only as calculated, and are too unsure to count as results. The response to a field didn't converge with the k-points of our usual mesh, and a run on a finer one gave no result.", "Electronic permittivity ε∞, with the ions held: 8.96 in the plane of a and b and 7.03 along c, with a mean of 8.31. Well below the gap and above the vibrations, the mean gives a refractive index of 2.883, and the birefringence is 0.342, with the lower index for a field along c.", "Born charges in e, as means over directions: Ba1 +2.50 (principal values +2.34, +2.34 and +2.83), Ba2 +2.79, Mn +1.83, Sb −2.88 (principal values −3.27, −3.27 and −2.10), O −3.18 (principal values −4.67, −2.44 and −2.44).", "Where the gap without exact exchange is narrow or closed, as it is here, HSE06's electronic permittivity can be far off.", "The remaining notes are on the crystal's structure and ground state.", "In its magnetic order, a distortion strains the crystal by up to 0.4% and shifts atoms by up to 0.02 Å, which is averaged out in the structure that is given."]}, "run_times": {"this_property": ["HSE06 single point (28 atoms, 12 k-points, spin-polarised): 71 s on 16 vCPUs (AMD EPYC).", "HSE06 DFPT permittivity and Born charges with their ground state (28 atoms, 12 k-points, spin-polarised): 2.0 h on 32 vCPUs (AMD EPYC).", "PBEsol+U single point (28 atoms, 18 k-points, spin-polarised): 30 s on 4 vCPUs (AMD EPYC).", "PBEsol+U single point (28 atoms, 48 k-points, spin-polarised): 24 s on 16 vCPUs (AMD EPYC).", "PBEsol+U single point with band energies, 3 runs (28 atoms, 48 k-points, spin-polarised): from 31 s (bands at 15 k-points) to 53 s (bands at 56 k-points) on 16 vCPUs (AMD EPYC), summing to 2.0 min.", "HSE06 DFPT permittivity and Born charges with their ground state, unfinished (28 atoms, 64 k-points, spin-polarised): 14 h on 32 vCPUs (AMD EPYC).", "Together these used 518 vCPU-hours."]}}